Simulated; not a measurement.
{"formula": "MgCd2MnTe4", "space_group": "Pmm2", "property": "effective masses", "method": {"name": "r²SCAN+rVV10 without spin–orbit coupling or phonons, as the bare bands' conductivity masses, averaged over each edge's carriers at 300 K", "program": "The DFT code and BoltzTraP2 26.3.1", "known_error": "We have no test on magnets, whose masses depend strongly on the functional."}, "notes": ["A carrier's mass is the harmonic mean over directions.", "The distance to the next band is the least at one k-point, among the states within 0.1 eV of the edge.", "Spin–orbit coupling on its heavy atoms can change the masses markedly.", "The moments are held in their order, which a real crystal may have lost at 300 K. Another order, even of nearly the same energy, can halve or double a heavy mass.", "The remaining notes are on the crystal's structure and ground state.", "Without a U, the gap in r²SCAN+rVV10 of a compound with moments on an open d shell can be several times too narrow.", "With spin–orbit coupling a gap in r²SCAN+rVV10 is usually too narrow, so it needn't be nearer the real one than the gap without.", "r²SCAN+rVV10 can choose the wrong magnetic order, or give one to a crystal that really has none."], "structure": {"cell": {"a": 4.556, "b": 9.121, "c": 6.42}, "sites": [["Mg", "1a", 0, 0, 0], ["Cd", "2h", 0.5, 0.253, 0.4998], ["Mn", "1b", 0, 0.5, 0.9986], ["Te", "1c", 0.5, 0, 0.7526], ["Te", "1d", 0.5, 0.5, 0.7651], ["Te", "2g", 0, 0.2546, 0.2403]], "relaxed_in": "r²SCAN+rVV10", "starting_structure": "a calculated one, made by putting other elements into a structure from the Materials Project or the Crystallography Open Database and relaxing it with the learned potential PET-OMat"}, "values": {"electron_mass_mₑ": 0.24, "electron_masses_by_direction_mₑ": {"along a": 0.21, "along b": 0.22, "along c": 0.31}, "electron_density_of_states_mass_mₑ": 0.23, "effective_density_of_conduction_states_at_300_K_per_cm3": 2.7e+18, "distance_to_the_next_conduction_band_of_its_spin_eV": 0.35, "hole_mass_mₑ": 1.0, "hole_masses_by_direction_mₑ": {"along b": 0.68, "along c": 0.96, "along a": 2.2}, "hole_density_of_states_mass_mₑ": 1.9, "effective_density_of_valence_states_at_300_K_per_cm3": 6.5e+19, "distance_to_the_next_valence_band_of_its_spin_eV": 0.0}, "ground_state": {"method": "r²SCAN+rVV10", "program": "dft", "energy_above_hull_meV_per_atom": 11, "magnetic_order": "antiferromagnetic"}, "notes_on_the_results": {"notes": ["The magnetic cell is twice as large as the crystal's primitive cell. That folds the bands, so the next band can be the same one, brought from another wavevector."]}, "run_times": {"this_property": ["r²SCAN+rVV10 single point with band energies, 6 runs (16 atoms, 64 k-points, spin-polarised): from 33 s (bands at 27 k-points) to 8.4 min (bands at 320 k-points) on 16 vCPUs, summing to 21 min.", "BoltzTraP2, band interpolation and Boltzmann transport (16 atoms, 12 bands, 664 irreducible k-points): 12 s on 4 vCPUs (AMD EPYC).", "Together these used 5.6 vCPU-hours."]}}